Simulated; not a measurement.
{"formula": "BaAgSeF", "space_group": "P4/nmm", "property": "point defect", "of": {"defect": "Ba on Ag's site"}, "method": {"name": "DD-RSH-CAM supercell at one k-point, with the atoms held where r²SCAN left them after a search in PBEsol, and corrected for its size", "program": "VASP 6.6.1, with our DFT code for the band gap and the permittivities, and pydefect 0.10.1 for the correction"}, "notes": ["Charges from +1 to −3 were calculated, in a supercell of 48 atoms whose images lie 9.7 Å apart. There, at one mean-value k-point, away from Γ, VASP relaxed 18 defect structures with PBEsol, and then, with r²SCAN, the best at each charge that the defect held. A relaxation stops, often at its first step in the second functional, once it is predicted to gain under 4 meV more in the first or 8 meV in the second, and that gain is counted. One that runs out of steps may have up to 50 meV left. The size correction (after Kumagai and Oba) uses a static permittivity of 12.7 to 14.8 by axis.", "VASP then ran DD-RSH-CAM on four of the defect's structures and on the perfect cell, with the atoms held. Those are the states that were stable in r²SCAN or might become so, and the hybrid hasn't tested any other charge. The valence-band top is the perfect cell's highest level, moved by r²SCAN's step from its k-point to the true top, and the gap of 3.0 eV is DD-RSH-CAM's by our DFT code. DD-RSH-CAM's share of exact exchange falls from 100% at short range to 20% at long range, which is the inverse of the crystal's electronic permittivity, and is half way between at 0.4 Å.", "This Ba has its usual valence at a charge of +1, so at −1 the last electrons may be trapped on the host's atoms beside it. Only the nearest neighbours are listed, so longer bonds may be left out.", "In our tests on seven alkali halides, DD-RSH-CAM's gap was within 0.45 eV of the measured one in five, and 0.8 and 1.3 eV too wide in the two fluorides. So this gap may be too wide, and levels may lie nearer one edge or both than is given.", "The remaining notes are on the crystal's structure and ground state.", "r²SCAN puts Cu's and Ag's filled d levels too high, so such a compound's gap is typically 0.6 to 1.1 eV too narrow, and can close."], "caution": "Some of these results are doubtful; see the notes after them.", "values": {"host_band_gap_eV": 3.02, "stable_charges": null, "transition_levels": [{"charges": "+1/-1", "above_valence_band_eV": null, "below_conduction_band_eV": null}]}, "structure": {"origin_choice": 2, "cell": {"a": 4.354, "c": 9.489}, "sites": [["Ag", "2a", 0.75, 0.25, 0], ["Ba", "2c", 0.25, 0.25, 0.3411], ["Se", "2c", 0.25, 0.25, 0.8185], ["F", "2b", 0.75, 0.25, 0.5]], "relaxed_in": "r²SCAN", "starting_structure": "a calculated one from the Materials Project"}, "ground_state": {"method": "r²SCAN", "program": "our DFT code", "energy_above_hull_meV_per_atom": 0, "magnetic_order": "none"}, "notes_on_the_results": {"notes": ["As the Fermi level rises through the gap, the defect's charge seems to go from +1 to −1. (+1/−1) isn't settled: at a charge of 0, the search for a trapped electron found only one that has at most a quarter of its orbital on any one atom, and whose depth this method can't give. Such a carrier can still be a small polaron that one atom shares with its neighbours. By r²SCAN or r²SCAN+rVV10, with the self-interaction taken out, most that we examined had over two thirds of their orbital on seven atoms. Whatever that state's energy, the charges +1 and −1 cross 2.85 eV above the valence-band top and 0.16 eV below the conduction-band bottom, so the donor level is at least that deep. The charge of −1 may not be stable at all, since the state at a charge of 0 may lie lower.", "Counting from the valence-band top, the study from r²SCAN's energies, in HSE06's gap of 2.3 eV, has (+1/−1) unsettled at 2.22 eV.", "At a charge of +1, it has 4 Se at 2.99 to 3.03 Å and 4 Ag at 3.32 to 3.51 Å, where Ag had 4 Se at 2.78 Å and 4 Ag at 3.08 Å. At a charge of −1, it has 4 Se at 2.99 to 3.13 Å and 5 Ag at 3.19 to 3.57 Å, where Ag had 4 Se at 2.78 Å and 4 Ag at 3.08 Å, and lies 0.5 Å off the site, and one Se atom has moved 1.0 Å away from the defect's site."], "on_the_method": {"known_error": "This sort of defect wasn't checked systematically, but donors' levels deeper than 0.1 eV were 0.4 eV from measured ones on average, and anion vacancies' 0.2 eV."}}, "run_times": {"this_property": ["Our DFT code, r²SCAN DFPT permittivity and Born charges with their ground state (8 atoms, 72 k-points, further k-points of its own for the field's response): 2.1 min on 4 vCPUs (Intel Xeon).", "Our DFT code, RPA@r²SCAN dielectric matrix at one q-point with its ground state (8 atoms, 4 k-points, 751 empty bands, 150 eV screening cutoff): 17 s on 16 vCPUs (Intel Xeon).", "Our DFT code, DD-RSH-CAM single point (8 atoms, 64 k-points): 40 s on 16 vCPUs (Intel Xeon).", "Our DFT code, r²SCAN single point (8 atoms, 64 k-points): 11 s on 4 vCPUs (AMD EPYC).", "Our DFT code, HSE06 single point (8 atoms, 64 k-points): 13 s on 16 vCPUs (AMD EPYC).", "Our DFT code, r²SCAN single point with band energies (8 atoms, 147 k-points, bands at 4 k-points): 11 s on 4 vCPUs (AMD EPYC).", "Our DFT code, r²SCAN DFPT Γ-point phonons, permittivity and Born charges with their ground state (8 atoms, 72 k-points, further k-points of its own for the field's response): 31 s on 16 vCPUs (AMD EPYC).", "pydefect, finite-size charge corrections, 32 runs: 2 to 4 s each on 4 vCPUs, summing to 88 s.", "Its runs, timed or not, include those on the perfect crystal, and the semilocal search for the defect's structures."]}}